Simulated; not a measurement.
{"formula": "BaAu5Sn2", "space_group": "Immm", "property": "electric field gradients and quadrupole couplings", "method": {"name": "r²SCAN", "program": "dft", "known_error": "These runs use's own PAW data, which differ from the ground state's."}, "notes": ["The gradients are for atoms at rest. Vzz is the tensor's principal value of largest size. A coupling is the size of eQVzz/h, for the isotope's tabulated quadrupole moment Q (Stone, IAEA, INDC(NDS)-0833, 2021). A site's number counts its element's sites in the structure's order.", "Spin–orbit coupling is left out, which can move the gradients at and beside Au and Sn. In our tests it moved some heavy elements' by next to nothing, and Bi's in Bi₂Se₃ by over half."], "caution": "Some of these results are doubtful; see the notes after them.", "values": {"sites": {"Ba": {"Vzz_1e21_V_per_m2": 7.28, "asymmetry": 0.37, "isotope": "137Ba", "quadrupole_coupling_size_MHz": 41.5, "highest_NQR_line_MHz": 21.2}, "Au1": {"Vzz_1e21_V_per_m2": 22.8, "asymmetry": 0.34, "Vzz_axis": "along b", "isotope": "197Au", "quadrupole_coupling_size_MHz": 302, "highest_NQR_line_MHz": 154}, "Au2": {"Vzz_1e21_V_per_m2": -14.7, "asymmetry": 0.32, "Vzz_axis": "towards a neighbouring Au", "isotope": "197Au", "quadrupole_coupling_size_MHz": 195, "highest_NQR_line_MHz": 99.2}, "Sn": {"Vzz_1e21_V_per_m2": 11.3, "asymmetry": 0.79}}}, "structure": {"cell": {"a": 4.589, "b": 7.356, "c": 11.157}, "sites": [["Ba", "2a", 0, 0, 0], ["Au", "2d", 0.5, 0, 0.5], ["Au", "8l", 0, 0.1887, 0.3712], ["Sn", "4j", 0.5, 0, 0.2555]], "relaxed_in": "r²SCAN", "starting_structure": "a calculated one from the Alexandria database"}, "ground_state": {"method": "r²SCAN", "program": "dft", "energy_above_hull_meV_per_atom": 25, "magnetic_order": "none"}, "notes_on_the_results": {"notes": ["By Löwdin's projections in the DFT code, Au1's d orbitals hold 9.72 electrons, and dxy + dx²−y² − (dxz + dyz)/2 − dz² is −0.06, with z along the axis of Vzz; Au2's d orbitals hold 9.70 electrons, and dxy + dx²−y² − (dxz + dyz)/2 − dz² is +0.04, with z along the axis of Vzz. These counts move charge from anions to cations, so they compare only between sites with like neighbours, and to about 0.03 electron. A positive imbalance makes Vzz more positive, but uneven p orbitals, which aren't counted, often outweigh it.", "The gradient at Au1 and Au2 is less sure than the known error says. Those of linear gold(I) were 11 to 38% too small, and those of square-planar gold(III) up to 1.9 mm/s off, most of all where the measured one is near zero.", "At Ba and Sn, a coarser mesh of k-points may change the gradient by up to a quarter, or by 0.04 × 10²¹ V/m² where it is small.", "The remaining notes are on the crystal's structure and ground state.", "The crystal lies 25 meV per atom above another structure of this formula, one built by analogy with a form of BaAu₅Ge₂, in space group Pnma."]}, "run_times": {"this_property": ["r²SCAN single point with electric field gradients (8 atoms, 2,160 k-points): 3.0 min on 4 vCPUs (Intel Xeon).", "r²SCAN single point with electric field gradients on a coarser k-mesh as a check (8 atoms, 1,080 k-points): 91 s on 4 vCPUs (Intel Xeon).", "r²SCAN single point (8 atoms, 540 k-points): 45 s on 4 vCPUs (AMD EPYC).", "Together these used 21 vCPU-minutes."]}}